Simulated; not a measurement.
{"formula": "CuCd2GaTe4", "space_group": "I-42m", "property": "phonon spectrum", "method": {"name": "harmonic phonons by finite displacements in r²SCAN+rVV10", "program": "The DFT code for the forces and phonopy 4.13 for the interpolation, with our own scripts for the force constants and sums", "known_error": "In our tests of r²SCAN on insulators without moments, the highest optical frequency at Γ, without any longitudinal shift, was typically 1.3% from the measured one (91 crystals) and the entropy at 298 K 1.2% (62), with nine in ten within about 6 and 4%, but one soft polar mode was 30% too low."}, "notes": ["The force constants are from frozen waves at 4 distinct wavevectors, on a superlattice that is at least 12 Å across.", "The LO–TO splitting is from Born charges and ε∞ found by perturbation theory with r²SCAN.", "The optical frequencies at Γ are without the shift of the longitudinal modes.", "The sums over the modes are given whether or not the crystal survives to each temperature, and leave out anharmonicity and thermal expansion.", "An instability between the calculated wavevectors could be missed, as could a weak one to a uniform strain.", "The Debye temperature is that of a Debye spectrum with the same mean frequency, and can lie far from the usual one, which rests on the sound waves.", "The dispersion's lines are in the reciprocal axes of the conventional cell, and run from Γ up to the wave that doubles the primitive cell. A point with * is interpolated, which is least sure for the lowest branches, and can make a real mode imaginary. At ζ = 0 the longitudinal modes have their shift for that direction.", "Wavevectors q are in the reciprocal axes of the conventional cell.", "The values leave out spin–orbit coupling.", "The remaining notes are on the crystal's structure and ground state.", "r²SCAN+rVV10 puts Cu's and Ag's filled d levels too high, so such a compound's gap is typically 0.6 to 1.1 eV too narrow, and can close.", "With spin–orbit coupling a gap in r²SCAN+rVV10 is usually too narrow, so it needn't be nearer the real one than the gap without."], "structure": {"cell": {"a": 6.217, "c": 12.656}, "sites": [["Cu", "2a", 0, 0, 0], ["Cd", "4d", 0, 0.5, 0.25], ["Ga", "2b", 0, 0, 0.5], ["Te", "8i", 0.246, 0.246, 0.1125]], "relaxed_in": "r²SCAN+rVV10", "starting_structure": "a calculated one from the Materials Project"}, "values": {"has_imaginary_modes": false, "highest_frequency_cm-1": 206, "optical_frequencies_at_gamma_cm-1": [43, 43, 51, 60, 60, 68, 127, 128, 131, 131, 141, 142, 149, 149, 157, 160, 160, 174, 190, 195, 195], "highest_longitudinal_frequency_at_gamma_cm-1": 206, "frequencies_at_zone_boundary_cm-1": {"q = (1/2, 1/2, 0)": [31, 33, 36, 37, 38, 44, 58, 59, 104, 105, 118, 124, 145, 147, 149, 150, 151, 154, 159, 161, 172, 192, 198, 201], "q = (0, 0, 1)": [33, 33, 36, 42, 42, 47, 47, 58, 84, 86, 136, 137, 137, 142, 149, 149, 153, 160, 160, 164, 171, 199, 199, 199], "q = (1/2, 0, 1/2)": [39, 39, 42, 44, 52, 55, 64, 65, 87, 91, 116, 119, 138, 141, 151, 153, 155, 161, 162, 164, 165, 182, 201, 204]}, "dispersion_cm-1": {"(ζ, 0, 0)": {"ζ = 0": [0, 0, 0, 43, 43, 51, 60, 60, 68, 127, 128, 131, 132, 141, 142, 149, 156, 157, 160, 160, 174, 190, 195, 206], "ζ = 1/4*": [23, 27, 41, 46, 48, 49, 57, 59, 68, 115, 121, 135, 135, 138, 143, 151, 156, 159, 161, 162, 171, 185, 198, 205], "ζ = 1/2*": [39, 40, 41, 42, 52, 56, 64, 65, 82, 99, 108, 130, 131, 144, 152, 152, 157, 160, 163, 163, 165, 182, 201, 204], "ζ = 3/4*": [37, 39, 39, 45, 47, 51, 53, 61, 86, 92, 115, 134, 134, 148, 150, 153, 154, 159, 162, 164, 166, 190, 201, 202], "ζ = 1": [33, 33, 36, 42, 42, 47, 47, 58, 84, 86, 136, 137, 137, 142, 149, 149, 153, 160, 160, 164, 171, 199, 199, 199]}, "(ζ, ζ, 0)": {"ζ = 0": [0, 0, 0, 43, 43, 51, 60, 60, 68, 127, 128, 131, 132, 141, 142, 149, 156, 157, 160, 160, 174, 190, 195, 206], "ζ = 1/8*": [14, 20, 32, 44, 49, 49, 58, 58, 68, 120, 124, 135, 137, 139, 141, 149, 156, 159, 159, 162, 172, 188, 196, 206], "ζ = 1/4*": [26, 38, 42, 45, 47, 51, 55, 64, 67, 114, 122, 128, 139, 140, 145, 149, 156, 159, 160, 166, 168, 186, 198, 204], "ζ = 3/8*": [33, 36, 38, 39, 46, 48, 54, 60, 87, 116, 118, 122, 141, 145, 148, 148, 155, 157, 158, 163, 170, 189, 200, 201], "ζ = 1/2": [31, 33, 36, 37, 38, 44, 58, 59, 104, 105, 118, 124, 145, 147, 149, 150, 151, 154, 159, 161, 172, 192, 198, 201]}, "(0, 0, ζ)": {"ζ = 0": [0, 0, 0, 43, 43, 51, 60, 60, 68, 127, 128, 131, 131, 141, 145, 149, 149, 160, 160, 165, 174, 195, 195, 200], "ζ = 1/4*": [12, 12, 23, 43, 43, 49, 57, 57, 67, 129, 130, 132, 132, 132, 149, 149, 150, 160, 160, 165, 173, 196, 196, 200], "ζ = 1/2*": [22, 22, 44, 44, 44, 44, 52, 52, 63, 118, 132, 134, 135, 135, 149, 149, 153, 160, 160, 168, 170, 197, 197, 200], "ζ = 3/4*": [30, 30, 38, 44, 44, 48, 48, 59, 66, 103, 135, 136, 136, 139, 149, 149, 153, 159, 159, 166, 170, 198, 198, 199], "ζ = 1": [33, 33, 36, 42, 42, 47, 47, 58, 84, 86, 136, 137, 137, 142, 149, 149, 153, 160, 160, 164, 171, 199, 199, 199]}}, "density_of_states": {"bin_width_cm-1": 20, "percent_of_modes": [0, 9, 21, 5, 3, 8, 7, 24, 11, 7, 6]}, "mean_frequency_cm-1": 116, "mean_frequency_by_element_cm-1": {"Cu": 117, "Cd": 99, "Ga": 157, "Te": 113}, "debye_temperature_of_the_mean_frequency_K": 222, "widest_gap_cm-1": 8, "branch_groups": [{"branches": 21, "range_cm-1": [0, 174], "kinetic_energy_percent": {"Te": 53, "Cd": 28, "Cu": 14}}, {"branches": 3, "range_cm-1": [182, 206], "kinetic_energy_percent": {"Ga": 69, "Te": 30}}], "zero_point_energy_meV_per_atom": 21.5, "vibrational_free_energy_meV_per_atom": {"50 K": 20, "100 K": 13, "200 K": -16, "298 K": -56, "600 K": -223, "1000 K": -505}, "vibrational_entropy_J_per_K_mol_atoms": {"50 K": 8.5, "100 K": 19.4, "200 K": 34.4, "298 K": 43.9, "600 K": 61.0, "1000 K": 73.7}, "isochoric_heat_capacity_J_per_K_mol_atoms": {"50 K": 11.8, "100 K": 19.4, "200 K": 23.3, "298 K": 24.2, "600 K": 24.7, "1000 K": 24.9}, "isochoric_specific_heat_at_298_K_J_per_g_K": 0.223, "mean_on_site_force_constant_N_per_m": {"Cu": 59, "Cd": 83, "Ga": 117, "Te": 118}, "rms_displacement_along_one_axis_at_298_K_Å": {"Cu": 0.143, "Cd": 0.141, "Ga": 0.119, "Te": 0.117}, "rms_displacement_along_one_axis_at_0_K_Å": {"Cu": 0.054, "Cd": 0.047, "Ga": 0.047, "Te": 0.041}, "rms_displacement_by_axis_at_298_K_Å": {"Cu": {"c": 0.144, "perpendicular to c": 0.143}, "Cd": {"c": 0.135, "perpendicular to c": 0.144}, "Ga": {"c": 0.118, "perpendicular to c": 0.119}, "Te": {"c": 0.115, "perpendicular to c": 0.117}}}, "ground_state": {"method": "r²SCAN+rVV10", "program": "dft", "energy_above_hull_meV_per_atom": 24, "magnetic_order": "none"}, "notes_on_the_results": {"notes": ["The zone's boundary is listed only where a wave doubles the cell. The softest mode there has 56% of its kinetic energy on Cd and 44% on Te, and moves the atoms mostly perpendicular to c. Cd moves furthest."]}, "run_times": {"this_property": ["r²SCAN+rVV10 single point (8 atoms, 256 k-points): 43 s on 4 vCPUs (AMD EPYC).", "r²SCAN+rVV10 single point, 34 runs: from 21 s (8 atoms, 256 k-points) to 79 s (16 atoms, 128 k-points) on 16 vCPUs (AMD EPYC), summing to 24 min.", "r²SCAN DFPT permittivity and Born charges with their ground state (8 atoms, 147 k-points, further k-points of its own for the field's response): 67 s on 16 vCPUs (AMD EPYC).", "phonopy, phonon spectrum and thermal properties from given force constants (8 atoms): 2 s on 4 vCPUs (AMD EPYC).", "phonopy, phonon density of states from given force constants (8 atoms): 2 s on 4 vCPUs (AMD EPYC).", "phonopy, phonon dispersion from given force constants (8 atoms): 1 s on 4 vCPUs (AMD EPYC).", "Together these used 6.9 vCPU-hours."]}}